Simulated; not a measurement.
{"formula": "Sc5RhPt2", "space_group": "Pbam", "property": "relaxed structure and formation energy", "method": {"name": "r²SCAN", "program": "dft", "known_error": "On alloys and other crystals with few anions or none in our tests, it missed measured formation enthalpies by 0.05 eV per atom and volumes by 1.5% on average. Its competing phases and elements may have used any of our builds. Put on one zero, their energies agreed within 0.13 meV per atom in nine of ten, but about one magnetic run in fifty ended in another state."}, "notes": ["The values with spin–orbit coupling rest on a further run, with no atom moved. All the others leave it out.", "The hull is built from a list of measured and predicted phases of these elements, in the same method. Most of those were relaxed by a learned potential and then loosely by DFT, which in a few left the potential's cell as it was.", "In our tests the cohesive energies of 22 transition metals missed by 0.4 eV per atom on average, and a compound carries its elements' errors in proportion.", "The states at the Fermi level are averaged over about 0.1 eV.", "A label such as Sc1 counts that element's sites, in the structure's order.", "The formation energy is relative to hcp Sc (ferromagnetic in r²SCAN, unlike the real metal; the moments lower that metal by about 40 meV per Sc atom), fcc Rh and fcc Pt.", "Our list of phases has no other structure of this formula, so none was compared."], "structure": {"cell": {"a": 6.359, "b": 10.868, "c": 4.495}, "sites": [["Sc", "2a", 0, 0, 0], ["Sc", "4g", 0.1515, 0.2854, 0], ["Sc", "4h", 0.18, 0.5969, 0.5], ["Rh", "2c", 0, 0.5, 0], ["Pt", "4h", 0.0811, 0.8464, 0.5]], "relaxed_in": "r²SCAN", "before_relaxation": {"source": "a calculated one from the Alexandria database", "space_group": "Pbam", "cell": {"a": 6.266, "b": 10.986, "c": 4.533}, "sites": [["Sc", "2a", 0, 0, 0], ["Sc", "4g", 0.1507, 0.2825, 0], ["Sc", "4h", 0.1762, 0.5996, 0.5], ["Rh", "2c", 0, 0.5, 0], ["Pt", "4h", 0.0898, 0.8501, 0.5]]}}, "values": {"formation_energy_eV_per_atom": -0.981, "energy_above_hull_meV_per_atom": 73, "cohesive_energy_eV_per_atom": 5.6, "band_gap_eV": 0.0, "states_at_fermi_level_per_eV_per_atom": 0.71, "unenhanced_sommerfeld_coefficient_mJ_per_K2_per_mol_of_atoms": 1.68, "density_g_per_cm3": 7.67, "volume_Å3_per_atom": 19.42, "magnetic_order": "none", "formation_energy_with_spin_orbit_eV_per_atom": -0.976, "band_gap_with_spin_orbit_eV": 0.0, "states_at_fermi_level_with_spin_orbit_per_eV_per_atom": 0.69, "dimensions_of_bonding": 3, "is_polar": false, "nearest_neighbours_Å": {"Sc–Rh": 2.52, "Sc–Pt": 2.62}, "neighbours": {"Sc1": "4 Pt at 2.85 Å, 2 Rh at 3.18 Å and 8 Sc (4 at 3.21, 2 at 3.22 and 2 at 3.25 Å)", "Sc2": "1 Rh at 2.52 Å, 4 Pt (2 at 2.90 and 2 at 3.05 Å) and 8 Sc at 3.22 to 3.34 Å", "Sc3": "3 Pt (1 at 2.62, 1 at 2.78 and 1 at 3.12 Å), 2 Rh at 2.73 Å and 7 Sc at 3.11 to 3.34 Å", "Rh": "8 Sc (2 at 2.52, 4 at 2.73 and 2 at 3.18 Å) [distorted cube]", "Pt": "9 Sc at 2.62 to 3.12 Å"}, "shortest_distances_of_other_pairs_Å": {"Pt–Pt": 3.49, "Rh–Pt": 3.86}, "lowest_mixture_of_other_formulas": [{"formula": "Sc2Pt", "space_group": "Pnma", "share_of_atoms": 0.75, "formation_energy_eV_per_atom": -1.047, "structure_is_from": "the Materials Project"}, {"formula": "ScRh", "space_group": "Pm-3m", "share_of_atoms": 0.25, "formation_energy_eV_per_atom": -1.075, "structure_is_from": "the Materials Project"}], "energy_above_that_mixture_meV_per_atom": 73}, "notes_on_the_results": {"notes": ["DFT reaches this structure both by itself and after a learned potential has taken the relaxation's first steps. No distortion of lower symmetry was looked for, except any that an order of spins or orbitals brings, so the crystal may be unstable against one.", "No lower state came from starting with parallel or opposed spins."]}, "run_times": {"relaxation_and_ground_state": ["The learned potential PET-MAD, first guess at the structure, which DFT may not use (16 atoms): 11 s on 4 vCPUs (AMD EPYC).", "r²SCAN single point, 3 runs (16 atoms): from 32 s (96 k-points, light settings) to 48 s (36 k-points, spin-polarised) on 4 vCPUs (Intel Xeon), summing to 2.1 min.", "r²SCAN single point, 11 runs (16 atoms): from 9 s to 40 s (both of those: 96 k-points, spin-polarised, light settings) on 16 vCPUs, summing to 3.0 min.", "r²SCAN relaxation, 2 runs (16 atoms): 6 s (48 k-points, 4 steps) and 25 s (126 k-points, 7 steps) on 16 vCPUs.", "r²SCAN single point with band energies (16 atoms, 140 k-points, bands at 165 k-points): 25 s on 16 vCPUs (Intel Xeon).", "r²SCAN single point with density of states (16 atoms, 64 k-points, 512-point k-mesh for the density of states): 31 s on 16 vCPUs (Intel Xeon).", "r²SCAN+SOC single point with density of states (16 atoms, 64 k-points, 512-point k-mesh for the density of states): 96 s on 16 vCPUs (Intel Xeon).", "Together these used 1.8 vCPU-hours."]}}